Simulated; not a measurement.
{"formula": "Sc3CoSi2", "space_group": "Pnma", "property": "magnetic ground state among collinear orders", "method": {"name": "r²SCAN", "program": "dft", "known_error": "On metals of V to Ni other than oxides and halides in our tests, it told rightly whether a magnet has a net moment or is an antiferromagnet in 82 of 96, made strong magnets' net moments 14% too large on average, and gave moments to 13 of 22 that have no magnetic order. Its competing phases and elements may have used any of our builds. Put on one zero, their energies agreed within 0.13 meV per atom in nine of ten, but about one magnetic run in fifty ended in another state."}, "notes": ["The moments are spins alone, and a site's is that within a sphere whose radius is about 0.4 of its atom's shortest bond.", "A label such as Sc1 counts that element's sites, in the structure's order.", "Moments that are too large can reverse the polarisation's sign, as they do in iron.", "r²SCAN puts the magnetic metals Cr, Fe and Co too low in energy beside many of their compounds, so one that has been made can seem unstable, most of all where that element is among its competing phases.", "In our tests r²SCAN made most magnetic metals' net moments too large, a few by over half. A weak moment can be several times too large, and even a large one may not be real."], "caution": "Some of these results are doubtful; see the notes after them.", "structure": {"cell": {"a": 10.698, "b": 4.019, "c": 9.908}, "sites": [["Sc", "4c", 0.0516, 0.25, 0.1324], ["Sc", "4c", 0.2266, 0.25, 0.8058], ["Sc", "4c", 0.3668, 0.25, 0.0701], ["Co", "4c", 0.1223, 0.25, 0.3821], ["Si", "4c", 0.3112, 0.25, 0.5039], ["Si", "4c", 0.4868, 0.25, 0.8266]], "relaxed_in": "r²SCAN", "starting_structure": "a calculated one from the Alexandria database"}, "values": {"magnetic_order": "ferrimagnetic", "kind_of_order_is_decided_in_this_method": false, "net_moment_μB_per_formula_unit": 0.17, "magnetisation_T": 0.019, "site_moments_μB": {"Sc1": -0.06, "Sc2": -0.15, "Sc3": -0.11, "Co": 0.81}, "spin_polarisation_at_fermi_level_percent": -16, "list_of_orders": [{"order": "spins opposed in none of the Co–Co pairs at 4.02 Å, none at 4.04 Å and half at 5.95 Å", "energy_meV_per_magnetic_atom": -0.6}, {"order": "parallel spins on Co", "energy_meV_per_magnetic_atom": 0}, {"order": "spins opposed in none of the Co–Co pairs at 4.02 Å, all at 4.04 Å and none at 5.95 Å", "energy_meV_per_magnetic_atom": 1.0}, {"order": "spins opposed in all of the Co–Co pairs at 4.02 Å, half at 4.04 Å and none at 5.95 Å", "energy_meV_per_magnetic_atom": 2.7}]}, "ground_state": {"method": "r²SCAN", "program": "dft", "energy_above_hull_meV_per_atom": 62}, "notes_on_the_results": {"notes": ["By their coarse meshes of k-points, the list's energies can be several meV off.", "The polarisation is averaged over about 0.1 eV, and is negative since it favours the minority spin.", "The magnetic order is undecided, since the lowest states are too close to rank with confidence. The values are for one of them. The sites' moments are largely cancelled by an opposed spin that is spread over the other atoms and between them.", "This is the lowest state found from 12 collinear starts. The list's distances and energies, per Co, are from rougher runs with fewer k-points, on the structure relaxed from parallel spins. With the full k-points, and relaxed only where that promised a gain, the best other state whose large spins aren't parallel lies 0.3 meV per Co higher. The list leaves out further states, from +3.1 up."]}}